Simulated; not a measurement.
{"series": "the O 1s line of a film, from that of the amorphous HfO₂ beside it, by the film", "what_changes": "the film or its model, and with it the interfaces' bonds and dipoles", "about": "These values are gathered from the members' own records, and the series may have further members that aren't given here. A pair of members is compared in the methods that have both. The methods disagree on it if two put it in opposite orders, each by more than any stated margin, and it's otherwise too close to tell if one is within that margin. Signs are counted likewise. A percentage is null where the mean size is within the margin. Agreement between methods doesn't show that they're right.", "quantities": [{"quantity": "the shift between their mean lines, in eV", "methods_and_checks": ["XPS binding energies by ΔSCF in VASP 6.6.1, with plane waves to 420 eV and PAW potentials, in the screened hybrid HSE06, the meta-GGA r²SCAN and the GGA PBEsol, each self-consistent. A binding energy is the total energy with one core electron taken from one atom, less the ground state's, with the atoms held. The valence electrons relax about the hole. The hole is spherical and has no spin, and the other core electrons are frozen, so there are no multiplets, spin–orbit splittings, satellites or widths. The structures were relaxed beforehand in our DFT code's HSE06. The runs have the one k-point (¼, ¼, ¼). The electron leaves the cell, and the hole's periodic images are removed by this study's own solution of Komsa and Pasquarello's model, with the layers' calculated optical permittivities. That leaves a lone hole at its nearest interface, with the thick layer on each side going on for ever, and with any layer of under 8.5 Å between them as it is. No layer has free carriers. Each binding energy is calculated as a difference from the same line in a gas, and put on an absolute scale by the measured O 1s at 539.9 eV in H₂O (as given in Huang, J. Chem. Theory Comput., 20, 7990, 2024). A shift uses no measured value. The valence edge of amorphous HfO₂ is its bulk's, at the layer's middle in the clean stack, in each functional's own bands, and a crystal's includes spin–orbit coupling. Its distance from this cell's last filled level is our DFT code's, with r²SCAN's for PBEsol. A measurement from the Fermi level is higher by that level's height over the edge. Against measurements, this study's HSE06 values (r²SCAN's at metals) were off on average by 0.32 eV (28.4%) in 55 shifts of atoms at interfaces or defects (with the right sign in 50 of the 51 of 0.3 eV or more), 0.33 eV (12.1%) in 16 shifts between layers (with the right sign in 16 of the 16 of 0.3 eV or more) and 0.42 eV (42% of a typical shift of 1 eV) in 38 lines counted from another element's or from a metal's Fermi level. Our marks are 25% with nine right signs in ten for each of the first two groups, and 0.5 eV for the third. By those, the first misses. Without GeO₂'s values, whose miss led us to change Ge's PAW file, the first group was 0.29 eV (26.6%) off, and the first misses. 49 more measured values have no calculated one. A measured peak's assignment to a bonding is itself often inferred, and some were measured on another shell, as Ga's and Ge's 3d. Of the shifts in the first two groups, O's 12 were 0.50 eV (32.1%) off. As a test of the frozen core, HSE06's shifts between gas molecules were set against all-electron ΔSCF in PySCF: O 1s was, on average over 15 shifts, 0.02 eV (1%) off. Each value is a layer's mean, in one small model, and atoms of one bonding differ by a few tenths of an eV in a glass. The core is frozen but for the hole."], "members": [{"member": "amorphous SiO₂, in a stack of amorphous HfO₂ on amorphous SiO₂", "note": "In our DFT code's HSE06 its barrier for holes from amorphous HfO₂ into amorphous SiO₂, as a mean over its interfaces, is 0.37 eV (36%) under the median of 2 laboratories' measurements.", "HSE06": 1.75, "r²SCAN": 1.81, "PBEsol": 1.71}, {"member": "amorphous SiO₂, in a stack of amorphous HfO₂ on amorphous SiO₂ (model 2)", "note": "In our DFT code's HSE06 its barrier for holes from amorphous HfO₂ into amorphous SiO₂, as a mean over its interfaces, is 0.30 eV (30%) under the median of 2 laboratories' measurements.", "HSE06": 1.85, "r²SCAN": 1.92, "PBEsol": 1.84}], "agreement": {"margin": 0.1, "all methods": {"on_each_member's_sign": {"agree": 2, "disagree": 0}, "on_each_pair's_order": {"agree": 0, "disagree": 0, "too_close_to_tell": 1}}, "r²SCAN against HSE06": {"on_each_member's_sign": {"agree": 2, "disagree": 0}, "on_each_pair's_order": {"agree": 0, "disagree": 0, "too_close_to_tell": 1}, "mean_difference": 0.065, "mean_absolute_difference_as_percent_of_the_mean_size": 3.6, "mean_absolute_difference_in_changes_between_members_as_percent_of_their_mean_size": 10.0}, "PBEsol against HSE06": {"on_each_member's_sign": {"agree": 2, "disagree": 0}, "on_each_pair's_order": {"agree": 0, "disagree": 0, "too_close_to_tell": 1}, "mean_difference": -0.025, "mean_absolute_difference_as_percent_of_the_mean_size": 1.4, "mean_absolute_difference_in_changes_between_members_as_percent_of_their_mean_size": 30.0}}}]}